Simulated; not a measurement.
{"material": "amorphous SiO₂/largely crystalline HfO₂ with an oxide layer of 50% Al and 50% Bi", "family": "dipole layers between amorphous silica and largely crystalline hafnia", "design": {"dopant": "Bi", "codopant": "Al", "share": 50}, "added_cations_1e14_per_cm2": {"Al": 3.63, "Bi": 3.63}, "method": "Learned potentials made this structure. NEP89 quenched the two films, and PET-MAD relaxed them, and then, with every mass set to 25 u, melted the middle of the stack at 5000 K, held it at 3200 K for 4.5 ps, cooled it to 1400 K in 9 ps and then to 100 K, and relaxed it. r²SCAN at 500 eV (PAW, Γ point, dipole correction) then relaxed it for up to 12 steps, towards 0.12 eV/Å. Atoms tagged 0 stayed where the potentials put them, and those tagged 2 moved as one body. The undoped stacks' and crystalline oxides' values were calculated beforehand in the DFT code, with the same PAW files. A threshold shift is the vacuum step of a blank, which is the same stack with a layer of HfO₂, less this stack's.", "check_against_measurements": "This method missed its check: for six elements, differences between mean shifts were 0.32 V off, where 0.25 was allowed and predicting no change gives 0.44. That supports a large change's direction, and not its size. The other quantities are unchecked. Measured with Al alone, in other stacks: +40 mV for each 10¹⁴/cm² (Suarez-Segovia et al., IEEE Electron Device Letters), and +0.12 V for 0.56 nm of its oxide (Zheng et al., IEEE Transactions on Electron Devices, 2022). No measured shift was compared for Bi.", "limits": "There is no silicon channel, gate metal or fixed charge, and the layer was put at the interface by hand. The potentials have no explicit long-range electrostatics. PET-MAD's energies favour large dipoles more than r²SCAN's do, so it probably exaggerates differences between layers. The slab's free faces can set its gap. The melt's height is fixed by an assumed volume for each oxide, which the added thickness mostly repeats.", "note": "This is one small glass. Its step scatters from glass to glass by 0.6 to 1.2 V, depending on the layer, so only the mean of many is a prediction. A state's shares are as the DFT code divides it among the atoms, and another division would give other shares.", "zero_of_the_shifts": "The blank only adds HfO₂ to HfO₂, which should shift nothing, yet its vacuum step lies 0.26 ± 0.05 V from that of the stack with no layer, for an unknown cause. So the zero of these shifts is unsure by about that much, and those from the blank were mostly more negative than the measured ones.", "threshold_shift_of_all_cells_V": {"mean": -0.333, "standard_error": 0.073, "cells": 126, "mean_from_the_stack_with_no_layer": -0.07}, "r2SCAN": {"vacuum_step_hafnia_less_silica_eV": -0.726, "slab_gap_eV": 3.216, "highest_filled_state_shares": {"O": 0.95, "Si": 0.0, "Hf": 0.04, "Bi": 0.0, "Al": 0.01}, "lowest_empty_state_shares": {"O": 0.45, "Si": 0.01, "Hf": 0.03, "Bi": 0.49, "Al": 0.02}, "threshold_shift_V": -0.702, "largest_force_left_eV_per_angstrom": 0.358, "dopants": {"Al": {"effective_coordination_number": 4.12, "oxygen_bond_angstrom": 1.794, "share_of_its_oxygens_on_Si": 0.07, "share_of_its_oxygens_on_Hf": 0.79}, "Bi": {"effective_coordination_number": 3.95, "oxygen_bond_angstrom": 2.219, "share_of_its_oxygens_on_Si": 0.38, "share_of_its_oxygens_on_Hf": 0.62}}, "Si_O_Si_bridges": 43, "oxygens_on_one_Si": 10, "O_O_bonds": 0}, "structure_from_the_learned_potentials": {"cell_angstrom": [10.5, 10.5, 29.0], "elements": "O Si Si Si O O O Si O O O Si Si O Si O Si Si Si O Si O O Si O O O Si Si O O O O O Si O O Si O O Si O O O O Si O O Si O O O O Si O Si O O O Si Si O O Si O O O O O O O O O O O O O O O Hf O O O Hf O O O Hf O O Hf O Hf O O O O Hf O O O Hf O O Hf O O Hf Hf Hf O O O Hf O Hf O O O O O Hf Hf Hf Hf O O O Hf Hf O O Hf O O O Hf Hf Hf O Hf O O O Bi O O O Bi O Bi O O O Al O Al Al O Al Bi O O O", "tags": "00111100000110111001000110100110001110100111110011010100111110001101111012212111111212121221211121122221122121122121221212122111122212221121222111111111111111111111", "positions_angstrom": [[3.377, 3.662, 5.888], [4.443, 4.417, 6.872], [7.218, 6.708, 9.044], [2.214, 0.527, 13.543], [7.828, 6.816, 12.716], [0.498, 6.904, 12.437], [4.053, 10.207, 8.336], [3.452, 9.07, 7.334], [10.32, 10.194, 5.701], [0.429, 7.787, 6.985], [9.6, 4.135, 7.199], [3.456, 8.741, 12.074], [4.515, 0.006, 9.86], [0.727, 4.237, 5.244], [5.397, 3.366, 12.296], [3.354, 0.964, 10.366], [0.369, 9.678, 15.319], [1.226, 7.245, 8.333], [0.24, 4.218, 8.318], [1.736, 9.909, 16.213], [5.361, 7.169, 6.816], [0.87, 9.965, 8.156], [9.397, 2.346, 5.211], [8.559, 9.301, 10.484], [0.713, 1.224, 10.073], [4.699, 8.564, 6.43], [8.17, 2.241, 10.788], [9.644, 3.925, 5.612], [10.428, 0.563, 8.831], [0.755, 10.432, 13.919], [9.092, 10.343, 9.365], [4.219, 6.012, 6.749], [7.773, 5.666, 7.844], [6.551, 6.678, 5.824], [2.059, 1.764, 10.771], [4.987, 3.442, 10.727], [10.188, 3.638, 9.726], [0.819, 9.331, 6.656], [4.108, 3.701, 13.217], [2.749, 7.837, 8.171], [1.814, 3.294, 6.091], [8.087, 7.968, 9.65], [1.99, 1.577, 12.373], [2.998, 1.145, 14.804], [6.124, 1.869, 12.386], [0.583, 8.057, 11.31], [6.019, 4.172, 6.479], [0.948, 5.666, 8.429], [6.96, 1.183, 11.123], [5.914, 0.827, 9.906], [9.992, 1.498, 7.578], [9.74, 8.938, 11.54], [1.41, 1.772, 5.68], [3.732, 4.099, 9.952], [2.364, 9.515, 6.205], [7.235, 5.285, 6.334], [1.952, 8.915, 11.489], [2.359, 3.301, 10.394], [0.583, 7.685, 9.746], [9.347, 3.355, 11.112], [7.409, 5.576, 11.793], [4.112, 3.984, 8.396], [5.928, 7.349, 8.344], [10.37, 1.303, 5.997], [6.718, 5.912, 10.357], [10.145, 2.978, 12.487], [1.483, 3.366, 7.689], [7.542, 10.18, 11.421], [4.502, 9.252, 10.929], [8.772, 4.822, 11.399], [3.406, 5.564, 10.578], [8.346, 4.826, 5.218], [1.831, 9.215, 19.785], [3.435, 5.33, 21.972], [10.434, 0.079, 21.969], [8.683, 1.572, 20.124], [6.933, 7.857, 21.782], [1.676, 1.392, 20.072], [9.753, 6.842, 18.051], [3.624, 8.229, 19.633], [3.348, 9.796, 13.376], [9.886, 5.141, 14.407], [8.585, 9.032, 19.333], [10.435, 3.856, 23.357], [6.809, 7.433, 17.809], [8.683, 2.562, 23.729], [8.884, 4.061, 20.091], [1.684, 1.193, 22.251], [9.414, 10.206, 15.876], [5.183, 7.815, 23.737], [3.435, 3.855, 23.354], [3.135, 1.75, 17.838], [5.186, 1.192, 22.251], [8.65, 6.637, 20.196], [5.181, 3.933, 19.723], [5.084, 1.417, 19.994], [3.433, 2.604, 21.768], [7.111, 3.075, 19.679], [3.566, 6.903, 18.196], [1.688, 5.002, 23.788], [3.434, 0.077, 21.966], [8.684, 6.448, 22.269], [1.683, 2.562, 23.722], [9.263, 2.622, 15.449], [3.415, 2.878, 19.572], [8.684, 10.259, 23.785], [10.435, 5.332, 21.976], [5.492, 0.367, 18.319], [10.433, 9.112, 23.364], [8.771, 8.609, 17.162], [1.654, 3.945, 19.652], [5.184, 2.561, 23.723], [10.427, 2.607, 21.77], [9.404, 6.907, 13.96], [5.185, 5.001, 23.787], [10.43, 8.072, 19.659], [10.425, 7.859, 21.783], [8.682, 7.816, 23.744], [3.668, 9.722, 17.91], [6.933, 2.605, 21.769], [7.203, 4.83, 18.482], [8.684, 1.195, 22.254], [6.989, 7.955, 19.732], [5.186, 6.444, 22.265], [6.936, 3.854, 23.357], [6.836, 2.008, 17.93], [1.519, 6.692, 20.032], [3.551, 4.284, 17.886], [3.853, 9.84, 15.791], [3.434, 9.11, 23.36], [6.936, 5.33, 21.974], [1.685, 10.257, 23.782], [10.371, 2.703, 19.672], [5.183, 10.257, 23.783], [1.682, 7.816, 23.736], [8.686, 5.003, 23.789], [5.238, 5.502, 18.268], [1.661, 0.126, 18.308], [6.934, 9.11, 23.363], [0.11, 9.269, 18.009], [1.684, 6.445, 22.265], [6.935, 0.077, 21.969], [3.432, 7.855, 21.78], [5.437, 9.284, 19.65], [1.712, 5.571, 18.177], [3.789, 7.309, 12.702], [5.506, 5.67, 16.312], [0.078, 8.105, 15.144], [3.431, 2.946, 15.928], [6.48, 4.531, 12.608], [7.519, 1.155, 15.978], [10.036, 4.122, 17.933], [7.989, 7.509, 15.502], [5.243, 6.714, 20.108], [10.443, 2.921, 16.712], [0.269, 1.64, 17.866], [8.875, 5.363, 18.814], [10.22, 3.46, 14.181], [5.118, 8.427, 15.55], [6.287, 7.202, 16.048], [2.757, 5.492, 12.564], [5.114, 0.779, 16.27], [1.213, 3.29, 15.482], [7.214, 10.004, 17.332]]}, "structure_after_r2SCAN": {"cell_angstrom": [10.5, 10.5, 29.0], "elements": "O Si Si Si O O O Si O O O Si Si O Si O Si Si Si O Si O O Si O O O Si Si O O O O O Si O O Si O O Si O O O O Si O O Si O O O O Si O Si O O O Si Si O O Si O O O O O O O O O O O O O O O Hf O O O Hf O O O Hf O O Hf O Hf O O O O Hf O O O Hf O O Hf O O Hf Hf Hf O O O Hf O Hf O O O O O Hf Hf Hf Hf O O O Hf Hf O O Hf O O O Hf Hf Hf O Hf O O O Bi O O O Bi O Bi O O O Al O Al Al O Al Bi O O O", "tags": "00111100000110111001000110100110001110100111110011010100111110001101111012212111111212121221211121122221122121122121221212122111122212221121222111111111111111111111", "positions_angstrom": [[3.377, 3.662, 5.888], [4.443, 4.417, 6.872], [7.2, 6.681, 9.043], [2.282, 0.637, 13.469], [7.802, 6.821, 12.584], [0.728, 6.759, 12.146], [4.053, 10.207, 8.336], [3.452, 9.07, 7.334], [10.32, 10.194, 5.701], [0.429, 7.787, 6.985], [9.6, 4.135, 7.199], [3.447, 8.838, 11.97], [4.542, 0.104, 9.807], [0.727, 4.237, 5.244], [5.412, 3.312, 12.323], [3.422, 1.142, 10.233], [0.531, 9.613, 15.058], [1.226, 7.245, 8.333], [0.24, 4.218, 8.318], [1.908, 9.735, 15.942], [5.361, 7.169, 6.816], [0.87, 9.965, 8.156], [9.397, 2.346, 5.211], [8.57, 9.231, 10.516], [0.756, 1.241, 10.04], [4.699, 8.564, 6.43], [8.221, 2.187, 10.743], [9.644, 3.925, 5.612], [10.428, 0.563, 8.831], [0.816, 10.556, 13.748], [9.154, 10.29, 9.438], [4.219, 6.012, 6.749], [7.773, 5.666, 7.844], [6.551, 6.678, 5.824], [2.09, 1.858, 10.7], [4.878, 3.526, 10.811], [10.172, 3.623, 9.683], [0.819, 9.331, 6.656], [4.218, 3.463, 13.377], [2.749, 7.837, 8.171], [1.814, 3.294, 6.091], [8.082, 7.928, 9.662], [2.132, 1.69, 12.3], [3.026, 1.178, 14.776], [6.166, 1.836, 12.307], [0.631, 8.078, 11.211], [6.019, 4.172, 6.479], [0.948, 5.666, 8.429], [7.01, 1.151, 11.071], [5.983, 0.849, 9.829], [9.992, 1.498, 7.578], [9.716, 8.778, 11.614], [1.41, 1.772, 5.68], [3.693, 4.188, 9.936], [2.364, 9.515, 6.205], [7.235, 5.285, 6.334], [1.938, 9.019, 11.38], [2.297, 3.416, 10.348], [0.505, 7.779, 9.656], [9.36, 3.333, 11.061], [7.374, 5.532, 11.746], [4.112, 3.984, 8.396], [5.928, 7.349, 8.344], [10.37, 1.303, 5.997], [6.666, 5.856, 10.32], [10.253, 2.975, 12.354], [1.483, 3.366, 7.689], [7.552, 10.141, 11.417], [4.511, 9.358, 10.868], [8.733, 4.778, 11.344], [3.336, 5.683, 10.464], [8.346, 4.826, 5.218], [2.076, 9.132, 19.543], [3.684, 5.249, 21.714], [10.682, -0.002, 21.71], [8.939, 1.498, 19.818], [7.182, 7.777, 21.523], [1.873, 1.301, 19.831], [9.958, 6.806, 17.788], [3.834, 8.113, 19.373], [3.403, 9.897, 13.249], [9.96, 5.164, 14.172], [8.777, 8.973, 19.11], [10.684, 3.775, 23.099], [6.964, 7.364, 17.587], [8.932, 2.482, 23.47], [9.132, 3.996, 19.844], [1.933, 1.112, 21.993], [9.594, 10.073, 15.68], [5.432, 7.734, 23.479], [3.684, 3.774, 23.096], [3.642, 1.506, 17.82], [5.435, 1.111, 21.993], [8.881, 6.578, 19.933], [5.45, 3.88, 19.517], [5.418, 1.375, 19.821], [3.682, 2.523, 21.51], [7.362, 2.986, 19.433], [3.812, 6.785, 17.938], [1.937, 4.922, 23.53], [3.683, -0.004, 21.707], [8.933, 6.367, 22.01], [1.932, 2.481, 23.464], [9.491, 2.583, 15.261], [3.696, 2.82, 19.368], [8.933, 10.178, 23.527], [10.684, 5.251, 21.718], [5.543, 0.375, 18.094], [10.682, 9.031, 23.106], [8.925, 8.622, 17.024], [1.907, 3.872, 19.416], [5.433, 2.48, 23.465], [10.676, 2.527, 21.512], [9.408, 6.917, 13.8], [5.434, 4.921, 23.529], [10.657, 7.991, 19.411], [10.674, 7.778, 21.524], [8.93, 7.735, 23.485], [3.858, 9.538, 17.594], [7.182, 2.525, 21.511], [7.452, 4.736, 18.206], [8.932, 1.114, 21.996], [7.154, 7.933, 19.503], [5.435, 6.363, 22.007], [7.184, 3.774, 23.098], [6.958, 1.955, 17.663], [1.775, 6.624, 19.76], [3.799, 4.175, 17.685], [4.039, 9.746, 15.535], [3.683, 9.03, 23.102], [7.185, 5.25, 21.715], [1.934, 10.177, 23.524], [10.625, 2.636, 19.417], [5.432, 10.176, 23.525], [1.93, 7.735, 23.477], [8.935, 4.923, 23.531], [5.493, 5.404, 18.038], [1.929, 0.044, 18.083], [7.183, 9.029, 23.105], [0.3, 9.26, 17.823], [1.933, 6.364, 22.007], [7.184, -0.004, 21.71], [3.681, 7.774, 21.522], [5.597, 9.241, 19.396], [1.976, 5.461, 17.927], [3.707, 7.398, 12.601], [5.724, 5.565, 16.055], [0.324, 8.082, 14.616], [3.716, 3.03, 15.512], [6.471, 4.504, 12.608], [7.626, 1.103, 15.765], [10.29, 4.068, 17.7], [8.165, 7.474, 15.323], [5.48, 6.637, 19.858], [10.717, 2.896, 16.459], [0.658, 1.627, 17.566], [9.103, 5.303, 18.566], [10.369, 3.492, 14.024], [5.28, 8.322, 15.267], [6.449, 7.134, 15.836], [2.583, 5.667, 12.425], [5.32, 0.701, 15.909], [1.421, 3.411, 15.189], [7.339, 9.953, 17.089]]}, "run_times": ["melt and quench of 2 cells with the learned potential PET-MAD, 64 runs (164 atoms): 3,528 to 5,524 s each on 4 vCPUs (AMD EPYC).", "r²SCAN relaxation, 128 runs (164 atoms): 132 to 892 s each on 16 vCPUs (AMD EPYC, Intel Xeon).", "HSE06 single point, 4 runs (164 atoms): 434 to 742 s each on 16 vCPUs (AMD EPYC, Intel Xeon)."]}